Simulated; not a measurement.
{"material": "amorphous Si₅₆B₃₂Mg₁₂ oxide", "family": "silicate glasses and oxynitrides", "design": {"base": "Si", "second": "Mg", "second_percent": 12, "third": "B", "third_percent": 32, "fourth": null, "fourth_percent": 0, "nitrogen": 0}, "nominal_atomic_percent": {"B": 11.76, "Mg": 4.41, "O": 63.24, "Si": 20.59}, "method": "One cell of this glass, which learned potentials quenched from the melt and DFT then relaxed. One cell's values scatter about the glass's. Springs kept the hot anions from pairing. So fast a quench leaves more disorder than a real glass has, and the composition may really crystallise or unmix. VASP then calculated the cells in r²SCAN+rVV10 at one k-point, without spin. A cell counts as relaxed if no force is over 0.15 eV/Å. A learned potential proposes how the ions follow a strain or a field, and directions in which it slides are pinned. That can leave one cell's modulus a fifth too high. The moduli are Voigt's averages, an upper bound. Neighbours are counted within 1.32 times the cation's usual distance to its three nearest anions, and their means are over the cations. The mean bond length averages each kind of bond's median. The formation energy is from the elements' crystals and molecules, whose runs had their own cutoff and k-meshes, with no correction. The electrons' responses are plain r²SCAN's. The spectrum is of independent electrons on a finer mesh, with the empty bands raised by HSE06's shift. Tauc's line is fitted where α is 30,000 to 200,000 per cm, and no gap is given where it ends well below the cells' lowest transitions. The index is at 633 nm, from ε∞ in a finite field, with that spectrum's dispersion.", "check_against_measurements": {"summary": "Against measurements on dense films and bulk glasses of oxides and oxynitrides, this method's mean error, and its root-mean-square error in a change, were: density 1% low and 5% (45 cases); Young's modulus 18% low and 21% (29 cases); index 1% high and 3% (34 cases); dielectric constant κ 3% low and 37% (76 cases); Tauc gap 13% low and 23% (31 cases, and 1 with no value). Over amorphous materials of all sorts, they were 1% high and 2% for 50 bond lengths, and 1% high and 13% for 53 coordination numbers. No formation energy or thermal conductivity was compared.", "properties": {"density": {"bar": "met", "least_change_taken_as_resolved": "12%"}, "Young's modulus": {"bar": "missed, with an error in a change of 21% (23% among films), against a bar of 11% and 64% for predicting no change", "least_change_taken_as_resolved": "26%"}, "refractive index": {"bar": "missed, with an error in a change of 4.1% among films, against a bar of 3.5% and 19% for predicting no change", "least_change_taken_as_resolved": "7%"}, "dielectric constant κ": {"bar": "missed, with an error in a change of 37% (45% among films), against a bar of 15% and 90% for predicting no change", "least_change_taken_as_resolved": "57%"}, "Tauc gap": {"bar": "missed, with an error in a change of 23%, against a bar of 9% and 39% for predicting no change", "least_change_taken_as_resolved": "26%"}, "mean bond length": {"bar": "missed, with an error in a change of 2.7% among films, against a bar of 2% and 22% for predicting no change", "least_change_taken_as_resolved": "4%"}, "mean coordination number": {"bar": "missed, with an error in a change of 13% (15% among films), against a bar of 10% and 69% for predicting no change", "least_change_taken_as_resolved": "17%"}}}, "atoms_in_the_cell": {"B": 12, "Mg": 5, "O": 65, "Si": 21}, "density_g_per_cm3": 2.32, "youngs_modulus_gpa": 55.501, "mean_coordination": 3.789, "mean_bond_length_angstrom": 1.621, "formation_energy_ev_per_atom": -2.798, "bulk_modulus_gpa": 32.084, "shear_modulus_gpa": 22.902, "failures": [], "structure_from_the_learned_potential": {"cubic_cell_side_angstrom": 11.061, "positions_angstrom": {"B": [[5.268, 1.409, 2.636], [1.835, 0.783, 7.068], [2.992, 5.346, 8.267], [9.56, 2.484, 2.369], [9.42, 6.243, 7.712], [1.821, 7.075, 10.565], [4.316, 5.721, 3.01], [2.69, 4.625, 0.209], [5.726, 7.979, 10.443], [8.269, 2.321, 8.481], [9.173, 10.644, 5.661], [0.169, 8.798, 10.196]], "Mg": [[0.035, 4.535, 4.271], [3.191, 1.411, 0.632], [7.293, 0.025, 7.452], [8.352, 2.243, 5.139], [0.864, 6.117, 6.466]], "O": [[4.019, 1.524, 2.293], [1.832, 9.663, 4.948], [7.622, 7.306, 2.226], [10.891, 2.828, 2.17], [0.475, 9.588, 0.176], [3.589, 10.232, 9.245], [7.11, 3.457, 3.985], [1.06, 4.25, 5.941], [1.085, 1.617, 6.341], [4.795, 9.74, 5.539], [6.255, 2.152, 1.948], [9.097, 1.498, 3.243], [1.109, 1.329, 0.425], [4.923, 4.835, 3.852], [3.539, 7.395, 4.743], [1.926, 8.167, 2.805], [10.089, 2.948, 5.383], [3.959, 4.243, 10.851], [8.08, 0.381, 5.651], [9.464, 5.368, 3.798], [10.898, 3.658, 10.6], [2.043, 3.598, 0.9], [9.11, 7.545, 7.991], [8.631, 3.244, 9.45], [2.833, 7.981, 10.546], [8.432, 1.046, 8.543], [1.46, 10.768, 2.64], [1.942, 6.061, 7.989], [1.305, 10.597, 7.35], [10.55, 9.341, 9.139], [6.722, 4.84, 1.647], [5.381, 7.411, 6.614], [10.393, 0.065, 1.706], [3.867, 9.847, 3.158], [0.349, 8.275, 6.809], [2.979, 8.541, 6.986], [5.008, 6.625, 2.272], [5.85, 7.954, 9.073], [5.754, 0.537, 3.647], [5.654, 3.99, 6.188], [6.308, 6.931, 0.033], [2.045, 5.775, 10.989], [4.267, 5.904, 8.481], [7.178, 5.811, 5.082], [10.059, 10.566, 4.608], [0.998, 6.386, 4.534], [5.057, 9.003, 0.014], [6.792, 5.598, 7.947], [10.85, 3.087, 8.022], [9.565, 5.933, 6.356], [8.652, 3.251, 1.754], [9.279, 9.892, 6.842], [5.621, 3.433, 8.848], [2.975, 3.95, 8.49], [8.629, 7.852, 4.568], [2.754, 10.507, 0.554], [3.909, 1.771, 9.81], [3.092, 1.089, 7.464], [9.855, 5.419, 8.701], [0.551, 7.467, 10.225], [7.691, 2.993, 7.3], [5.591, 0.437, 8.061], [6.3, 8.964, 3.7], [2.952, 5.694, 2.914], [8.487, 9.82, 2.738]], "Si": [[0.887, 10.841, 1.107], [7.137, 3.427, 2.286], [4.199, 8.273, 5.95], [7.782, 8.492, 3.32], [1.634, 9.286, 6.5], [6.455, 4.028, 7.61], [3.516, 9.447, 10.659], [9.58, 10.961, 3.07], [8.751, 6.239, 4.885], [4.134, 0.541, 8.587], [4.138, 3.387, 9.461], [2.278, 6.909, 3.772], [6.447, 6.43, 1.556], [5.579, 6.715, 8.06], [0.598, 2.876, 0.716], [5.208, 10.112, 3.998], [6.19, 4.588, 4.792], [0.235, 2.986, 6.451], [2.294, 9.641, 3.385], [10.102, 8.789, 7.698], [10.093, 3.877, 9.198]]}}, "structure_relaxed_by_dft": {"cubic_cell_side_angstrom": 11.042, "positions_angstrom": {"B": [[5.248, 1.413, 2.639], [1.83, 0.78, 7.058], [2.99, 5.34, 8.268], [9.549, 2.481, 2.368], [9.379, 6.229, 7.694], [1.824, 7.058, 10.538], [4.294, 5.711, 2.998], [2.703, 4.621, 0.224], [5.724, 7.97, 10.417], [8.27, 2.304, 8.464], [9.153, 10.62, 5.646], [0.165, 8.775, 10.188]], "Mg": [[0.039, 4.535, 4.277], [3.186, 1.416, 0.637], [7.296, 0.01, 7.435], [8.328, 2.242, 5.148], [0.869, 6.109, 6.474]], "O": [[3.994, 1.542, 2.304], [1.827, 9.647, 4.948], [7.595, 7.304, 2.218], [10.883, 2.828, 2.175], [0.481, 9.57, 0.179], [3.6, 10.214, 9.219], [7.096, 3.448, 3.976], [1.072, 4.248, 5.946], [1.072, 1.601, 6.32], [4.776, 9.731, 5.549], [6.237, 2.146, 1.938], [9.087, 1.499, 3.247], [1.112, 1.333, 0.415], [4.902, 4.833, 3.847], [3.532, 7.383, 4.72], [1.904, 8.162, 2.795], [10.071, 2.952, 5.373], [3.976, 4.233, 10.854], [8.053, 0.373, 5.63], [9.451, 5.351, 3.774], [10.889, 3.66, 10.585], [2.052, 3.592, 0.912], [9.061, 7.533, 7.967], [8.619, 3.238, 9.434], [2.83, 7.975, 10.504], [8.442, 1.028, 8.518], [1.468, 10.77, 2.638], [1.933, 6.056, 8.011], [1.305, 10.57, 7.348], [10.52, 9.314, 9.13], [6.713, 4.834, 1.644], [5.376, 7.385, 6.583], [10.383, 0.074, 1.7], [3.865, 9.822, 3.161], [0.337, 8.246, 6.809], [2.963, 8.499, 6.977], [4.986, 6.613, 2.254], [5.844, 7.949, 9.043], [5.737, 0.546, 3.654], [5.641, 3.992, 6.182], [6.296, 6.908, 0.014], [2.066, 5.769, 10.98], [4.276, 5.888, 8.46], [7.162, 5.808, 5.054], [10.045, 10.538, 4.596], [0.985, 6.392, 4.545], [5.06, 8.992, 0.017], [6.805, 5.592, 7.931], [10.839, 3.075, 8.015], [9.537, 5.92, 6.336], [8.639, 3.235, 1.739], [9.256, 9.876, 6.832], [5.628, 3.429, 8.838], [2.976, 3.943, 8.505], [8.626, 7.842, 4.555], [2.754, 10.497, 0.549], [3.917, 1.763, 9.804], [3.082, 1.098, 7.463], [9.836, 5.412, 8.68], [0.548, 7.445, 10.211], [7.69, 2.982, 7.276], [5.595, 0.464, 8.032], [6.296, 8.956, 3.727], [2.925, 5.683, 2.902], [8.471, 9.807, 2.722]], "Si": [[0.895, 10.826, 1.1], [7.124, 3.418, 2.275], [4.186, 8.253, 5.937], [7.77, 8.482, 3.315], [1.622, 9.258, 6.496], [6.457, 4.02, 7.595], [3.52, 9.432, 10.636], [9.565, 10.946, 3.06], [8.741, 6.226, 4.863], [4.138, 0.548, 8.572], [4.151, 3.38, 9.463], [2.258, 6.902, 3.761], [6.43, 6.422, 1.541], [5.584, 6.705, 8.035], [0.606, 2.879, 0.72], [5.198, 10.103, 4.007], [6.172, 4.581, 4.778], [0.24, 2.978, 6.442], [2.288, 9.631, 3.382], [10.067, 8.77, 7.69], [10.08, 3.876, 9.184]]}}, "run_times": ["melt and quench on the learned potential PET-MAD-S 1.6 (with VASP's single points, to correct its pressure), 6 runs (101 to 103 atoms): 3,037 to 4,124 s each on 4 vCPUs (Intel Xeon).", "r²SCAN+rVV10 relaxation in VASP, 6 runs (101 to 103 atoms): 296 to 671 s each on 16 vCPUs (AMD EPYC, Intel Xeon).", "r²SCAN response to a field in VASP, 4 runs (101 to 103 atoms): 1,141 to 1,776 s each on 16 vCPUs (AMD EPYC).", "r²SCAN response to a field in VASP (again, by damped steps, as the Born charges had missed their sum rule), 3 runs (101 to 103 atoms): 1,256 to 2,176 s each on 16 vCPUs (AMD EPYC).", "r²SCAN+rVV10 force constants in VASP, 4 runs (101 to 103 atoms): 475 to 853 s each on 16 vCPUs (AMD EPYC, Intel Xeon).", "r²SCAN+rVV10 elastic constants in VASP, 5 runs (101 to 103 atoms): 903 to 2,032 s each on 16 vCPUs (AMD EPYC, Intel Xeon).", "HSE06 levels in VASP, 4 runs (101 to 103 atoms): 154 to 197 s each on 16 vCPUs (AMD EPYC, Intel Xeon).", "r²SCAN optical spectrum in VASP, 4 runs (101 to 103 atoms): 419 to 881 s each on 16 vCPUs (AMD EPYC, Intel Xeon).", "r²SCAN+rVV10 elastic constants in VASP, with no result: 855 s on 16 vCPUs (Intel Xeon)."]}